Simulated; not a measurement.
{"formula": "NaZn(CO3)(OH)", "space_group": "Pc", "property": "effective masses", "method": {"name": "r²SCAN without spin–orbit coupling or phonons, as the bare bands' conductivity masses, averaged over each edge's carriers at 300 K", "program": "The DFT code and BoltzTraP2 26.3.1", "known_error": "In our tests against HSE06 with spin–orbit coupling, r²SCAN's mean masses were 8% off for the electrons of 12 semiconductors and 13% off for the holes of nine, which were mostly too light."}, "notes": ["A carrier's mass is the harmonic mean over directions.", "The distance to the next band is the least at one k-point, among the states within 0.1 eV of the edge.", "The remaining notes are on the crystal's structure and ground state.", "The gap in r²SCAN is typically 20 to 30% too narrow, by our tests."], "values": {"electron_mass_mₑ": 0.53, "electron_masses_by_direction_mₑ": {"at 30° from [10−1]": 0.48, "along b": 0.54, "at 20° from [101]": 0.58}, "electron_density_of_states_mass_mₑ": 0.53, "effective_density_of_conduction_states_at_300_K_per_cm3": 9.6e+18, "conduction_bottom_at": "Γ", "distance_to_the_next_conduction_band_eV": 1.45, "hole_mass_mₑ": 2.9, "hole_masses_by_direction_mₑ": {"along c": 1.4, "along b": 3.7, "normal to the bc plane": 28}, "hole_density_of_states_mass_mₑ": 4.3, "effective_density_of_valence_states_at_300_K_per_cm3": 2.3e+20, "valence_top_at": "Γ", "distance_to_the_next_valence_band_eV": 0.31}, "structure": {"cell": {"a": 3.36, "b": 5.452, "c": 9.245, "beta": 98.29}, "sites": [["Na", "2a", 0, 0.1647, 0], ["Zn", "2a", 0.4215, 0.3421, 0.3855], ["H", "2a", 0.8173, 0.0871, 0.2593], ["C", "2a", 0.4619, 0.2862, 0.6756], ["O", "2a", 0.3901, 0.4725, 0.5891], ["O", "2a", 0.4553, 0.313, 0.8143], ["O", "2a", 0.5397, 0.0774, 0.6235], ["O", "2a", 0.907, 0.1859, 0.3466]], "relaxed_in": "r²SCAN", "starting_structure": "a calculated one from the Open Quantum Materials Database"}, "ground_state": {"method": "r²SCAN", "program": "dft", "energy_above_hull_meV_per_atom": 0, "magnetic_order": "none"}, "run_times": {"this_property": ["r²SCAN single point with band energies, 5 runs (16 atoms, 60 k-points): from 10 s (bands at 102 k-points) to 17 s (bands at 320 k-points) on 16 vCPUs (AMD EPYC), summing to 69 s.", "BoltzTraP2, band interpolation and Boltzmann transport (16 atoms, 3 bands, 631 irreducible k-points): 12 s on 4 vCPUs (AMD EPYC).", "Together these used 19 vCPU-minutes."]}}